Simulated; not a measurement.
{"formula": "Ti3Ni2Ga3", "space_group": "P-62m", "property": "relaxed structure and formation energy", "method": {"name": "r²SCAN", "program": "dft", "known_error": "On alloys and other crystals with few anions or none in our tests, it missed measured formation enthalpies by 0.05 eV per atom and volumes by 1.5% on average. Its competing phases and elements may have used any of our builds. Put on one zero, their energies agreed within 0.13 meV per atom in nine of ten, but about one magnetic run in fifty ended in another state."}, "notes": ["A learned potential took the relaxation's first steps, and DFT finished it. No distortion of lower symmetry was looked for, except any that an order of spins or orbitals brings, so the crystal may be unstable against one.", "The hull is built from a list of measured and predicted phases of these elements, in the same method. Most of those were relaxed by a learned potential and then loosely by DFT, which in a few left the potential's cell as it was.", "In our tests the cohesive energies of 22 transition metals missed by 0.4 eV per atom on average, and a compound carries its elements' errors in proportion.", "The states at the Fermi level are averaged over about 0.1 eV.", "The formation energy is relative to ω-Ti (lower in r²SCAN than its usual form), ferromagnetic fcc Ni and α-Ga.", "Our list of phases has no other structure of this formula, so none was compared."], "structure": {"cell": {"a": 6.602, "c": 3.052}, "sites": [["Ti", "3f", 0.413, 0, 0], ["Ni", "2d", "1/3", "2/3", 0.5], ["Ga", "3g", 0.7631, 0, 0.5]], "relaxed_in": "r²SCAN", "before_relaxation": {"source": "a calculated one from the Alexandria database", "space_group": "P-62m", "cell": {"a": 6.692, "c": 3.045}, "sites": [["Ti", "3f", 0.4106, 0, 0], ["Ni", "2d", "1/3", "2/3", 0.5], ["Ga", "3g", 0.7624, 0, 0.5]]}}, "values": {"formation_energy_eV_per_atom": -0.514, "energy_above_hull_meV_per_atom": 53, "cohesive_energy_eV_per_atom": 4.5, "band_gap_eV": 0.0, "states_at_fermi_level_per_eV_per_atom": 0.64, "unenhanced_sommerfeld_coefficient_mJ_per_K2_per_mol_of_atoms": 1.5, "density_g_per_cm3": 6.78, "volume_Å3_per_atom": 14.4, "magnetic_order": "none", "dimensions_of_bonding": 3, "is_polar": false, "nearest_neighbours_Å": {"Ti–Ni": 2.51, "Ni–Ga": 2.58}, "neighbours": {"Ti": "4 Ni at 2.51 Å, 6 Ga (2 at 2.77 and 4 at 2.82 Å) and 2 Ti at 3.05 Å", "Ni": "6 Ti at 2.51 Å and 3 Ga at 2.58 Å", "Ga": "2 Ni at 2.58 Å, 4 Ga (2 at 2.71 and 2 at 3.05 Å) and 6 Ti (2 at 2.77 and 4 at 2.82 Å)"}, "shortest_distances_of_other_pairs_Å": {"Ni–Ni": 3.05}, "lowest_mixture_of_other_formulas": [{"formula": "TiNiGa", "space_group": "P-62m", "share_of_atoms": 0.75, "formation_energy_eV_per_atom": -0.58, "structure_is_from": "the Materials Project"}, {"formula": "TiGa", "space_group": "P4/mmm", "share_of_atoms": 0.25, "formation_energy_eV_per_atom": -0.527, "structure_is_from": "the Materials Project"}], "energy_above_that_mixture_meV_per_atom": 53}, "notes_on_the_results": {"notes": ["No lower state came from starting with parallel or opposed spins."]}, "run_times": {"relaxation_and_ground_state": ["The learned potential PET-OMat, first guess at the structure, which DFT may not use (8 atoms): 10 s on 4 vCPUs (AMD EPYC).", "r²SCAN single point, 9 runs: from 11 s (8 atoms, 324 k-points, light settings) to 31 s (16 atoms, 162 k-points, spin-polarised, light settings) on 4 vCPUs (AMD EPYC), summing to 2.9 min.", "r²SCAN single point, 3 runs (16 atoms, 216 k-points, spin-polarised, light settings): 20 to 30 s each on 16 vCPUs (AMD EPYC), summing to 74 s.", "r²SCAN relaxation (8 atoms, 432 k-points, 5 steps): 23 s on 4 vCPUs (AMD EPYC).", "r²SCAN relaxation (8 atoms, 1,024 k-points, 4 steps): 12 s on 16 vCPUs (AMD EPYC).", "r²SCAN single point with band energies (8 atoms, 468 k-points, bands at 172 k-points): 29 s on 4 vCPUs (AMD EPYC).", "Together these used 39 vCPU-minutes."]}}